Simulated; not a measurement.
{"formula": "La2SnBi5", "space_group": "Cmmm", "property": "Bader charges", "method": {"name": "r²SCAN+rVV10, with Bader's analysis of the density", "program": "our DFT code", "known_error": "In our tests on over 100 crystals, our DFT code's and VASP's mean charges of an element differed by 0.01 e in the median, and by about 0.3 e at most, in perchlorates, where our DFT code's match a calculation with all the electrons."}, "notes": ["A Bader charge is not an oxidation state: in a salt it's usually smaller, and in an alloy it also counts how the atoms share the space.", "Our own script averages the atoms' charges, and gives any maximum of the density on a bond between two like atoms of a non-metal or metalloid to those atoms.", "Electrons between the atoms, as in an electride, count as an atom's unless the density has a maximum there.", "The values leave out spin–orbit coupling."], "structure": {"cell": {"a": 9.734, "b": 9.866, "c": 5.044}, "sites": [["La", "4i", 0, 0.2484, 0], ["Sn", "2c", 0.5, 0, 0.5], ["Bi", "2d", 0, 0, 0.5], ["Bi", "4f", 0.25, 0.25, 0.5], ["Bi", "4g", 0.2563, 0, 0]], "relaxed_in": "r²SCAN+rVV10", "starting_structure": "a calculated one from the Alexandria database"}, "values": {"mean_charges_e": {"La": 1.44, "Sn": -0.37, "Bi": -0.5}, "mean_basin_volumes_Å3": {"La": 23.8, "Sn": 30.3, "Bi": 32.9}}, "ground_state": {"method": "r²SCAN+rVV10", "program": "our DFT code", "energy_above_hull_meV_per_atom": 44, "magnetic_order": "none"}, "run_times": {"this_property": ["Our DFT code, r²SCAN+rVV10 single point with Bader charges (8 atoms, 350 k-points): 36 s on 4 vCPUs (AMD EPYC)."]}}